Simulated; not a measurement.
{"formula": "CeTa4O12", "space_group": "I4/mmm", "property": "effective masses", "method": {"name": "r²SCAN without spin–orbit coupling or phonons, as the bare bands' conductivity masses, averaged over each edge's carriers at 300 K", "program": "The DFT code and BoltzTraP2 26.3.1"}, "notes": ["A carrier's mass is the harmonic mean over directions.", "The distance to the next band is the least at one k-point, among the states within 0.1 eV of the edge.", "A density-of-states mass gives the effective density of states at 300 K, and can lie under the conductivity mass where a band isn't parabolic.", "Spin–orbit coupling on its heavy atoms can change the masses markedly.", "Coordinates of k are in the reciprocal axes of the conventional cell.", "The remaining notes are on the crystal's structure and ground state.", "The gap in r²SCAN is typically 20 to 30% too narrow, by our tests."], "caution": "Some of these results are doubtful; see the notes after them.", "values": {"electron_mass_mₑ": 14, "electron_masses_by_direction_mₑ": {"in the ab plane": 13, "along c": 15}, "electron_density_of_states_mass_mₑ": 7.2, "effective_density_of_conduction_states_at_300_K_per_cm3": 4.9e+20, "conduction_bottom_at": "zone-boundary point k = (1, 0, 0)", "distance_to_the_next_conduction_band_eV": 0.0, "hole_mass_mₑ": 3.9, "hole_masses_by_direction_mₑ": {"in the ab plane": 3.4, "along c": 5.6}, "hole_density_of_states_mass_mₑ": 4.8, "effective_density_of_valence_states_at_300_K_per_cm3": 2.7e+20, "valence_top_at": "Γ", "distance_to_the_next_valence_band_eV": 0.2}, "structure": {"cell": {"a": 7.815, "c": 7.625}, "sites": [["Ce", "2a", 0, 0, 0], ["Ta", "8f", 0.25, 0.25, 0.25], ["O", "8h", 0.2839, 0.2839, 0], ["O", "16n", 0, 0.2399, 0.1975]], "relaxed_in": "r²SCAN", "starting_structure": "a calculated one from the Alexandria database"}, "ground_state": {"method": "r²SCAN", "program": "dft", "energy_above_hull_meV_per_atom": 49, "magnetic_order": "none"}, "notes_on_the_results": {"notes": ["The gap of these bands, 1.41 eV, is well under HSE06's with spin–orbit coupling, 2.56, so their edges may be other states than the real ones, or have other shapes.", "The conduction band may be cerium's 4f, which r²SCAN misplaces."], "on_the_method": {"known_error": "We have no test on bands as narrow as its electrons' and holes', whose masses depend strongly on the functional, and whose real carriers often hop as small polarons."}}, "run_times": {"this_property": ["r²SCAN single point with band energies, 3 runs (17 atoms, 45 k-points): from 12 s (bands at 1 k-point) to 22 s (bands at 30 k-points) on 4 vCPUs (Intel Xeon), summing to 47 s.", "r²SCAN single point with band energies, 3 runs (17 atoms, 45 k-points): from 15 s (bands at 163 k-points) to 30 s (bands at 320 k-points) on 16 vCPUs (Intel Xeon), summing to 70 s.", "BoltzTraP2, band interpolation and Boltzmann transport (17 atoms, 10 bands, 157 irreducible k-points): 5 s on 4 vCPUs (AMD EPYC).", "Together these used 22 vCPU-minutes."]}}